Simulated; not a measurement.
{"formula": "Sr3YbRhO6", "space_group": "R-3c", "property": "relaxed structure and formation energy", "method": {"name": "r²SCAN", "program": "dft", "known_error": "On oxides and halides in our tests, it missed measured formation enthalpies by 0.07 eV per atom and volumes by 1% on average."}, "notes": ["A learned potential took the relaxation's first steps, and DFT finished it. No distortion of lower symmetry was looked for, except any that an order of spins or orbitals brings, so the crystal may be unstable against one.", "The hull is built from a list of measured and predicted phases of these elements, in the same method. Most of those were relaxed by a learned potential and then loosely by DFT, which in a few left the potential's cell as it was.", "In our tests the cohesive energies of 22 transition metals missed by 0.4 eV per atom on average, and a compound carries its elements' errors in proportion.", "The formation energy is relative to fcc Sr (ferromagnetic in r²SCAN, unlike the real metal; the moments lower that metal by about 8 meV per Sr atom), fcc Yb, fcc Rh and O₂ molecules.", "Our list of phases has no other structure of this formula, so none was compared.", "r²SCAN binds trivalent Yb too weakly, by about 0.6 eV for each Yb atom beyond its usual error, and divalent YbCl₂ by 0.4, in our tests against measurement. It also puts Yb's filled 4f levels too high, which narrows the gap of a compound of divalent Yb or closes it.", "Beside the open 4f shell of trivalent Ce, Eu or Yb, the gap in r²SCAN usually opens at the 4f levels, and was 4 to 8 times too narrow in our tests on five oxides.", "r²SCAN can choose the wrong magnetic order, or give one to a crystal that really has none."], "structure": {"cell": {"a": 9.757, "c": 11.245}, "sites": [["Sr", "18e", 0.3692, 0, 0.25], ["Yb", "6a", 0, 0, 0.25], ["Rh", "6b", 0, 0, 0], ["O", "36f", 0.0228, 0.1781, 0.387]], "relaxed_in": "r²SCAN", "before_relaxation": {"source": "a calculated one from the Materials Project", "space_group": "R-3c", "cell": {"a": 9.812, "c": 11.419}, "sites": [["Sr", "18e", 0.3648, 0, 0.25], ["Yb", "6a", 0, 0, 0.25], ["Rh", "6b", 0, 0, 0], ["O", "36f", 0.0237, 0.1793, 0.3929]]}}, "values": {"formation_energy_eV_per_atom": -2.739, "energy_above_hull_meV_per_atom": 0, "cohesive_energy_eV_per_atom": 5.46, "band_gap_eV": 0.6, "gap_is_direct": false, "least_direct_gap_eV": 0.61, "density_g_per_cm3": 6.82, "volume_Å3_per_atom": 14.05, "magnetic_order": "antiferromagnetic", "kind_of_order_is_decided_in_this_method": true, "net_moment_μB_per_formula_unit": 0.0, "dimensions_of_bonding": 3, "is_polar": false, "nearest_neighbours_Å": {"Rh–O": 2.07, "Yb–O": 2.25, "Sr–O": 2.51}, "neighbours": {"Sr": "8 O at 2.51 to 2.73 Å", "Yb": "6 O at 2.25 Å [YbO₆ trigonal prism]", "Rh": "6 O at 2.07 Å [RhO₆ octahedron, angles 86 to 94°]", "O": "1 Rh at 2.07 Å, 1 Yb at 2.25 Å and 4 Sr at 2.51 to 2.73 Å"}, "shortest_distances_of_other_pairs_Å": {"Yb–Rh": 2.81, "Sr–Rh": 3.23, "Sr–Yb": 3.6, "Sr–Sr": 3.62}, "lowest_mixture_of_other_formulas": [{"formula": "Sr4RhO6", "space_group": "R-3c", "share_of_atoms": 0.562, "formation_energy_eV_per_atom": -2.512, "structure_is_from": "the Materials Project"}, {"formula": "SrYb2O4", "space_group": "Pnma", "share_of_atoms": 0.318, "formation_energy_eV_per_atom": -3.348, "structure_is_from": "the Materials Project"}, {"formula": "Sr6Rh5O15", "space_group": "R32", "share_of_atoms": 0.099, "formation_energy_eV_per_atom": -1.992, "structure_is_from": "the Materials Project"}, {"formula": "Rh", "share_of_atoms": 0.021}], "energy_above_that_mixture_meV_per_atom": -65}, "notes_on_the_results": {"notes": ["Through its 8 O, Sr shares faces with 4 Sr and 2 Rh, edges with 4 Sr and 3 Yb, and corners with 4 Sr, 2 Yb and 2 Rh. Through its 6 O, Yb shares faces with 2 Rh, edges with 9 Sr, and corners with 6 Sr. Through its 6 O, Rh shares faces with 6 Sr and 2 Yb, and corners with 6 Sr.", "The relaxed crystal is itself among the listed phases, one from the Materials Project, and the Materials Project or the COD lists a sample in its space group.", "The band gap is indirect, from the zone-boundary point k = (0.5, 0.5, 0) to a point near k = (0, 0, 0.67). The least direct gap lies at a point near k = (0, 0.61, 0.68). Here k is in the reciprocal axes of the conventional cell.", "Its bands and formation energy have no values with spin–orbit coupling, since the further runs for that didn't find the crystal's magnetic state again. In r²SCAN their gaps are 0.59 eV with it and 0.44 eV without it, on their own k-mesh."]}, "run_times": {"relaxation_and_ground_state": ["r²SCAN single point, 5 runs (22 atoms): from 14 s (54 k-points, light settings) to 74 s (54 k-points, spin-polarised, light settings) on 4 vCPUs (AMD EPYC), summing to 4.1 min.", "r²SCAN single point, 7 runs (spin-polarised): from 26 s (22 atoms, 128 k-points, light settings) to 2.4 min (44 atoms, 64 k-points, light settings) on 16 vCPUs (AMD EPYC), summing to 7.3 min.", "r²SCAN relaxation (22 atoms, 54 k-points, spin-polarised, 7 steps): 3.7 min on 16 vCPUs (AMD EPYC).", "r²SCAN single point with band energies, 4 runs (22 atoms, spin-polarised): from 81 s (54 k-points, bands at 11 k-points) to 2.3 min (128 k-points, bands at 70 k-points) on 16 vCPUs (AMD EPYC), summing to 7.8 min.", "r²SCAN+SOC single point with band energies (22 atoms, 54 k-points, bands at 11 k-points): 17 min on 16 vCPUs (AMD EPYC).", "Together these used 9.7 vCPU-hours."]}}